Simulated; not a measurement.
{"formula": "GdCu2ScO2Se2", "space_group": "P4mm", "property": "magnetic ground state among collinear orders", "method": {"name": "r²SCAN", "program": "dft", "known_error": "On compounds whose moments are Gd's in our tests, it told rightly whether a magnet has a net moment or is an antiferromagnet in 74 of 88, and gave a net moment to 14 of the 68 antiferromagnets. Its competing phases and elements may have used any of our builds. Put on one zero, their energies agreed within 0.13 meV per atom in nine of ten, but about one magnetic run in fifty ended in another state."}, "notes": ["The moments are spins alone, and a site's is that within a sphere whose radius is about 0.4 of its atom's shortest bond.", "The gap in r²SCAN is typically 20 to 30% too narrow, by our tests."], "caution": "Some of these results are doubtful; see the notes after them.", "structure": {"cell": {"a": 3.797, "c": 8.742}, "sites": [["Gd", "1a", 0, 0, 0], ["Cu", "2c", 0.5, 0, 0.3726], ["Sc", "1b", 0.5, 0.5, 0.754], ["O", "2c", 0.5, 0, 0.8573], ["Se", "1a", 0, 0, 0.554], ["Se", "1b", 0.5, 0.5, 0.1822]], "relaxed_in": "r²SCAN", "starting_structure": "a calculated one from the Open Quantum Materials Database"}, "values": {"magnetic_order": "antiferromagnetic", "kind_of_order_is_decided_in_this_method": true, "net_moment_μB_per_formula_unit": 0.0, "site_moments_μB": {"Gd": [6.84, -6.84]}, "list_of_orders": [{"order": "the ground state's order (spins opposed in all of the Gd–Gd pairs at 3.80 Å and none at 8.74 Å)", "energy_meV_per_magnetic_atom": -2.7}, {"order": "spins opposed in all of the Gd–Gd pairs at 3.80 Å and all at 8.74 Å", "energy_meV_per_magnetic_atom": -2.7}, {"order": "spins opposed in half of the Gd–Gd pairs at 3.80 Å and all at 8.74 Å", "energy_meV_per_magnetic_atom": -1.3}, {"order": "spins opposed in half of the Gd–Gd pairs at 3.80 Å and none at 8.74 Å", "energy_meV_per_magnetic_atom": -1.3}, {"order": "parallel spins", "energy_meV_per_magnetic_atom": 0}]}, "ground_state": {"method": "r²SCAN", "program": "dft", "energy_above_hull_meV_per_atom": 57}, "notes_on_the_results": {"notes": ["By their coarse meshes of k-points, the list's energies can be several meV off.", "Spins are opposed in all of the Gd–Gd pairs at 3.80 Å and in none at 5.37 Å. The spins form alternating (110) layers, 2.7 Å apart.", "This is the lowest state found from six collinear starts. The list's distances and energies, per Gd, are from rougher runs with fewer k-points, on the structure relaxed from parallel spins. With the full k-points, and relaxed only where that promised a gain, this state lies 2.7 meV per Gd below parallel spins. Relaxing this order promised next to no gain, so its structure is the one to which the parallel start relaxed. The list leaves out further states, from 0.0 up."]}}